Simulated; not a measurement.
{"formula": "Hf4C2SbTe", "space_group": "P-6m2", "property": "Mössbauer parameters", "of": {"nucleus": "121Sb"}, "method": {"name": "r²SCAN", "program": "dft", "known_error": "In our tests its isomer shifts missed 16 measured ones by 0.5 mm/s on average, and its quadrupole couplings missed 83 measured ones of various elements, three of them Sb's, by 10% in the median."}, "notes": ["The parameters are for atoms at rest. Velocities are for the γ ray of 37.13 keV. The coupling is eQVzz, for the ground level's tabulated quadrupole moment Q of −543 mb (Stone, IAEA, INDC(NDS)-0833, 2021).", "The isomer shift is against InSb, from the density at the nucleus by a straight line that is fitted to the measured shifts of 16 sites. In our tests that line put InSb itself at +0.47 mm/s, and not at zero. How well it ranks similar crystals hasn't been tested.", "Spin–orbit coupling is left out, which can move the gradients at and beside Hf, Sb and Te. In our tests it moved some heavy elements' by next to nothing, and Bi's in Bi₂Se₃ by over half."], "values": {"sites": {"Sb": {"isomer_shift_mm_per_s": 0.81, "quadrupole_coupling_mm_per_s": 5.7, "Vzz_1e21_V_per_m2": -13.0, "asymmetry": 0, "Vzz_axis": "along c"}}}, "structure": {"cell": {"a": 3.478, "c": 13.331}, "sites": [["Hf", "2g", 0, 0, 0.3398], ["Hf", "2h", "1/3", "2/3", 0.164], ["C", "2i", "2/3", "1/3", 0.252], ["Sb", "1a", 0, 0, 0], ["Te", "1d", "1/3", "2/3", 0.5]], "relaxed_in": "r²SCAN", "starting_structure": "a calculated one from the Open Quantum Materials Database"}, "ground_state": {"method": "r²SCAN", "program": "dft", "energy_above_hull_meV_per_atom": 39, "magnetic_order": "none"}, "notes_on_the_results": {"notes": ["By Löwdin's projections, Sb's valence shell holds 1.53 s and 3.63 p electrons, of which the p orbital along the axis of Vzz holds 1.31 electrons, and the two across it 1.16 each on average. These counts move charge from anions to cations, so they compare only between sites with like neighbours, and to about 0.03 electron. In our tests an imbalance of under 0.2 electron followed the gradient poorly. In a few test crystals an s electron was worth about −19 mm/s of shift, and a p electron +1."]}, "run_times": {"this_property": ["r²SCAN single point with electric field gradients (8 atoms, 3,703 k-points): 30 s on 16 vCPUs (AMD EPYC).", "r²SCAN single point with electric field gradients (8 atoms, 1,620 k-points): 42 s on 4 vCPUs (AMD EPYC).", "r²SCAN single point (8 atoms, 784 k-points): 39 s on 4 vCPUs (AMD EPYC).", "Together these used 13 vCPU-minutes."]}}